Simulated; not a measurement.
{"material": "amorphous SiO₂/largely crystalline HfO₂ with an oxide layer of 75% Ti and 25% Tb", "family": "dipole layers between amorphous silica and largely crystalline hafnia", "design": {"dopant": "Tb", "codopant": "Ti", "share": 75}, "added_cations_1e14_per_cm2": {"Tb": 1.81, "Ti": 5.44}, "method": "Learned potentials made this structure. NEP89 quenched the two films, and PET-MAD relaxed them, and then, with every mass set to 25 u, melted the middle of the stack at 5000 K, held it at 3200 K for 4.5 ps, cooled it to 1400 K in 9 ps and then to 100 K, and relaxed it. r²SCAN in our DFT code at 500 eV (PAW, Γ point, dipole correction) then relaxed it for up to 12 steps, towards 0.12 eV/Å. Atoms tagged 0 stayed where the potentials put them, and those tagged 2 moved as one body. The undoped stacks' and crystalline oxides' values were calculated beforehand in our DFT code, with the same PAW files. A threshold shift is the vacuum step of a blank, which is the same stack with a layer of HfO₂, less this stack's. The learned potential is poor for open 4f shells, so it melted Y in place of Tb, and only the DFT relaxation tells the two apart. There Tb is trivalent, with its 4f electrons held in the core, so their levels are left out of the gap.", "check_against_measurements": "This method missed its check: for six elements, differences between mean shifts were 0.32 V off, where 0.25 was allowed and predicting no change gives 0.44. That supports a large change's direction, and not its size. The other quantities are unchecked. No measured shift was compared for Tb. Measured with Ti alone, in other stacks: about +0.25 V for 1 nm of its oxide (Maeng et al., Applied Physics Letters 96, 082905, 2010).", "limits": "There is no silicon channel, gate metal or fixed charge, and the layer was put at the interface by hand. The potentials have no explicit long-range electrostatics. PET-MAD's energies favour large dipoles more than r²SCAN's do, so it probably exaggerates differences between layers. The slab's free faces can set its gap. The melt's height is fixed by an assumed volume for each oxide, which the added thickness mostly repeats.", "note": "This is one small glass. Its step scatters from glass to glass by 0.6 to 1.2 V, depending on the layer, so only the mean of many is a prediction. A state's shares are as our DFT code divides it among the atoms, and another division would give other shares.", "caution": "Some of these results are doubtful; see the notes after them.", "zero_of_the_shifts": "The blank only adds HfO₂ to HfO₂, which should shift nothing, yet its vacuum step lies 0.26 ± 0.05 V from that of the stack with no layer, for an unknown cause. So the zero of these shifts is unsure by about that much, and those from the blank were mostly more negative than the measured ones. This layer's mean shift is negative from the blank and positive from the stack with no layer, so the calculation doesn't show which way it moves a threshold.", "threshold_shift_of_all_cells_V": {"mean": -0.127, "standard_error": 0.06, "cells": 128, "mean_from_the_stack_with_no_layer": 0.138}, "r2SCAN": {"vacuum_step_hafnia_less_silica_eV": -1.258, "slab_gap_eV": 3.203, "highest_filled_state_shares": {"O": 0.94, "Si": 0.0, "Hf": 0.05, "Ti": 0.0, "Tb": 0.0}, "lowest_empty_state_shares": {"O": 0.2, "Si": 0.02, "Hf": 0.01, "Ti": 0.77, "Tb": 0.0}, "threshold_shift_V": -0.382, "largest_force_left_eV_per_angstrom": 0.101, "dopants": {"Tb": {"effective_coordination_number": 5.19, "oxygen_bond_angstrom": 2.288, "share_of_its_oxygens_on_Si": 0.09, "share_of_its_oxygens_on_Hf": 0.64}, "Ti": {"effective_coordination_number": 4.34, "oxygen_bond_angstrom": 1.861, "share_of_its_oxygens_on_Si": 0.43, "share_of_its_oxygens_on_Hf": 0.39}}, "Si_O_Si_bridges": 42, "oxygens_on_one_Si": 12, "O_O_bonds": 0}, "HSE06_on_that_structure": {"vacuum_step_hafnia_less_silica_eV": -1.392, "slab_gap_eV": 4.438}, "structure_from_the_learned_potentials": {"cell_angstrom": [10.5, 10.5, 29.0], "elements": "O O Si O Si O Si O O O O Si O Si O O Si O O O O O O Si O O O O Si O O O Si Si Si O O Si O O Si O Si O O Si Si O O Si O Si Si O Si Si O O O O O O O O O O O Si O O Si Si O O Hf Hf O O O Hf Hf O O O O Hf Hf O Hf O Hf Hf O O O O O O O Hf Hf O O O O O O O O O Hf Hf O O O Hf Hf O O Hf O Hf O O O O Hf O Hf Hf O Hf Hf O O O O O Hf O Hf O O O O O O O Ti O Ti O Ti Tb Ti O O O O O O Ti O Tb O Ti O", "tags": "00001100111011010101000000110000100001011011001110101111010001100100101011122122111212212221211121221111211112211212122221222111222112221212122111111111111111111111111", "positions_angstrom": [[2.664, 7.051, 7.531], [5.564, 3.476, 8.002], [6.219, 0.589, 7.032], [2.446, 10.055, 8.942], [3.429, 0.932, 13.888], [10.117, 3.027, 12.566], [6.163, 3.412, 6.502], [1.375, 8.033, 5.498], [8.022, 10.303, 10.41], [6.756, 6.648, 10.141], [0.556, 3.531, 15.759], [8.824, 4.387, 7.32], [5.051, 5.811, 12.062], [4.987, 2.268, 11.53], [7.292, 1.156, 8.144], [0.433, 6.506, 12.025], [5.41, 6.345, 6.008], [4.144, 7.054, 9.9], [6.736, 7.254, 5.699], [0.083, 10.422, 9.933], [0.376, 8.959, 7.75], [8.032, 5.595, 8.0], [9.531, 3.603, 8.56], [0.558, 3.048, 8.582], [3.46, 4.846, 8.581], [6.916, 9.828, 6.298], [4.534, 1.583, 14.877], [6.002, 1.425, 10.57], [0.179, 8.973, 6.151], [4.008, 6.889, 5.314], [3.392, 2.081, 8.602], [5.607, 4.732, 5.684], [5.238, 4.701, 13.247], [7.649, 8.38, 6.49], [3.836, 6.4, 8.458], [9.908, 4.815, 6.179], [5.872, 1.86, 6.035], [9.487, 10.125, 11.081], [5.21, 6.528, 7.607], [1.204, 8.045, 10.057], [9.658, 3.245, 10.951], [7.77, 8.082, 8.1], [5.38, 6.972, 10.961], [9.42, 6.859, 9.724], [9.162, 8.438, 5.852], [3.307, 0.58, 7.98], [7.957, 6.801, 9.067], [6.744, 10.303, 13.351], [9.201, 4.741, 11.285], [0.934, 4.253, 6.074], [1.869, 1.505, 13.893], [4.21, 3.451, 8.866], [7.416, 1.191, 9.817], [5.753, 7.976, 14.343], [1.031, 9.369, 9.15], [6.398, 8.747, 13.04], [0.987, 2.714, 5.452], [4.356, 3.353, 10.486], [1.383, 4.032, 7.603], [1.86, 5.415, 5.44], [4.829, 0.07, 7.728], [0.638, 2.99, 10.201], [8.481, 2.268, 10.436], [2.594, 0.757, 6.525], [7.766, 3.491, 6.52], [5.7, 3.255, 12.619], [0.278, 0.039, 5.645], [2.464, 6.873, 5.911], [5.526, 8.423, 11.701], [0.528, 1.597, 7.834], [10.419, 7.44, 10.844], [1.073, 1.298, 6.304], [0.267, 8.65, 15.351], [10.24, 3.512, 20.102], [2.89, 4.589, 19.81], [2.508, 8.713, 23.265], [1.038, 8.716, 21.872], [7.77, 7.527, 15.986], [9.008, 8.724, 21.664], [2.51, 1.711, 23.264], [7.798, 8.838, 19.59], [6.158, 8.624, 18.49], [7.689, 6.42, 19.424], [1.362, 10.464, 23.686], [1.366, 5.266, 18.601], [2.509, 5.209, 23.262], [10.426, 3.462, 22.149], [6.904, 2.649, 15.517], [7.762, 5.215, 23.249], [3.807, 6.962, 23.635], [5.172, 6.964, 22.159], [1.264, 2.429, 17.298], [3.806, 10.462, 23.64], [3.903, 5.504, 18.391], [7.765, 3.723, 19.355], [1.56, 0.564, 16.765], [9.009, 1.714, 21.667], [4.793, 3.588, 20.019], [1.041, 5.212, 21.866], [5.17, 10.463, 22.162], [0.874, 8.82, 19.482], [2.52, 7.453, 19.584], [9.887, 0.483, 12.396], [2.19, 6.157, 15.967], [3.754, 8.717, 21.679], [7.725, 7.743, 12.947], [7.782, 0.284, 19.53], [5.04, 10.382, 20.116], [2.954, 3.373, 16.473], [6.284, 8.715, 21.866], [5.173, 3.463, 22.159], [9.41, 5.313, 19.42], [3.679, 8.409, 17.246], [6.286, 1.712, 21.872], [7.055, 10.474, 16.12], [10.427, 6.964, 22.148], [9.69, 7.568, 16.665], [9.059, 6.967, 23.617], [6.616, 10.462, 23.684], [7.761, 8.715, 23.251], [9.012, 5.216, 21.664], [2.008, 9.311, 16.031], [1.362, 3.464, 23.686], [9.057, 10.466, 23.627], [3.758, 1.71, 21.678], [10.434, 10.485, 20.07], [8.851, 1.972, 19.547], [6.06, 4.466, 17.29], [7.764, 1.712, 23.255], [10.424, 10.466, 22.152], [3.806, 3.459, 23.635], [4.226, 8.588, 19.41], [3.767, 1.314, 19.488], [6.286, 5.215, 21.865], [6.617, 3.467, 23.68], [1.364, 6.961, 23.68], [1.107, 8.036, 17.598], [9.057, 3.465, 23.62], [6.112, 5.104, 19.137], [3.758, 5.21, 21.679], [4.987, 2.947, 16.354], [1.04, 1.715, 21.87], [6.618, 6.966, 23.679], [5.15, 6.877, 20.12], [9.118, 5.56, 14.385], [9.259, 8.673, 18.266], [2.29, 2.746, 19.14], [4.017, 4.454, 14.306], [10.214, 5.114, 12.899], [1.338, 4.694, 13.565], [7.304, 0.992, 14.777], [9.47, 5.614, 17.369], [7.503, 6.667, 14.355], [5.774, 8.786, 16.352], [2.417, 6.536, 17.787], [9.146, 1.571, 14.814], [9.736, 2.334, 17.744], [3.994, 1.245, 12.343], [2.617, 10.111, 19.302], [9.636, 8.629, 11.582], [6.452, 5.215, 14.196], [0.046, 1.585, 13.614], [3.202, 9.901, 14.495], [8.843, 3.724, 16.134], [10.36, 7.043, 20.083], [2.248, 4.552, 15.099], [4.695, 1.649, 17.804]]}, "structure_after_r2SCAN": {"cell_angstrom": [10.5, 10.5, 29.0], "elements": "O O Si O Si O Si O O O O Si O Si O O Si O O O O O O Si O O O O Si O O O Si Si Si O O Si O O Si O Si O O Si Si O O Si O Si Si O Si Si O O O O O O O O O O O Si O O Si Si O O Hf Hf O O O Hf Hf O O O O Hf Hf O Hf O Hf Hf O O O O O O O Hf Hf O O O O O O O O O Hf Hf O O O Hf Hf O O Hf O Hf O O O O Hf O Hf Hf O Hf Hf O O O O O Hf O Hf O O O O O O O Ti O Ti O Ti Tb Ti O O O O O O Ti O Tb O Ti O", "tags": "00001100111011010101000000110000100001011011001110101111010001100100101011122122111212212221211121221111211112211212122221222111222112221212122111111111111111111111111", "positions_angstrom": [[2.664, 7.051, 7.531], [5.564, 3.476, 8.002], [6.219, 0.589, 7.032], [2.446, 10.055, 8.942], [3.531, 0.736, 13.704], [10.105, 3.034, 12.602], [6.163, 3.412, 6.502], [1.375, 8.033, 5.498], [8.092, 10.304, 10.434], [6.736, 6.56, 10.092], [0.646, 3.165, 15.341], [8.824, 4.387, 7.32], [5.145, 5.689, 12.053], [5.033, 2.184, 11.435], [7.292, 1.156, 8.144], [0.558, 6.524, 11.987], [5.41, 6.345, 6.008], [4.118, 6.986, 9.926], [6.736, 7.254, 5.699], [0.115, 10.436, 9.93], [0.376, 8.959, 7.75], [8.032, 5.595, 8.0], [9.531, 3.603, 8.56], [0.558, 3.048, 8.582], [3.46, 4.846, 8.581], [6.916, 9.828, 6.298], [4.6, 1.393, 14.706], [6.024, 1.357, 10.465], [0.179, 8.973, 6.151], [4.008, 6.889, 5.314], [3.392, 2.081, 8.602], [5.607, 4.732, 5.684], [5.46, 4.55, 13.18], [7.649, 8.38, 6.49], [3.836, 6.4, 8.458], [9.908, 4.815, 6.179], [5.872, 1.86, 6.035], [9.562, 10.157, 11.115], [5.21, 6.528, 7.607], [1.216, 8.035, 10.015], [9.685, 3.226, 10.979], [7.77, 8.082, 8.1], [5.383, 6.859, 10.938], [9.382, 6.912, 9.79], [9.162, 8.438, 5.852], [3.307, 0.58, 7.98], [7.957, 6.799, 9.064], [6.811, 10.065, 13.338], [9.324, 4.76, 11.282], [0.934, 4.253, 6.074], [1.999, 1.354, 13.736], [4.21, 3.451, 8.866], [7.472, 1.167, 9.798], [5.914, 7.667, 14.2], [1.036, 9.373, 9.141], [6.476, 8.544, 12.927], [0.987, 2.714, 5.452], [4.384, 3.331, 10.474], [1.383, 4.032, 7.603], [1.86, 5.415, 5.44], [4.829, 0.07, 7.728], [0.646, 2.966, 10.203], [8.48, 2.287, 10.454], [2.594, 0.757, 6.525], [7.766, 3.491, 6.52], [5.819, 3.106, 12.517], [0.278, 0.039, 5.645], [2.464, 6.873, 5.911], [5.518, 8.318, 11.65], [0.528, 1.597, 7.834], [10.454, 7.468, 10.853], [1.073, 1.298, 6.304], [0.506, 8.355, 15.039], [10.402, 3.193, 19.826], [3.056, 4.253, 19.533], [2.668, 8.397, 22.982], [1.198, 8.4, 21.589], [7.978, 7.423, 15.778], [9.168, 8.408, 21.381], [2.67, 1.395, 22.982], [8.058, 8.496, 19.292], [6.357, 8.308, 18.262], [7.866, 6.122, 19.174], [1.522, 10.149, 23.403], [1.518, 4.949, 18.354], [2.669, 4.893, 22.98], [10.586, 3.147, 21.866], [6.97, 2.435, 15.241], [7.922, 4.899, 22.966], [3.967, 6.646, 23.352], [5.332, 6.648, 21.876], [1.356, 2.146, 17.02], [3.966, 10.146, 23.357], [4.051, 5.15, 18.086], [7.901, 3.422, 19.123], [1.674, 0.294, 16.512], [9.169, 1.398, 21.384], [4.948, 3.277, 19.746], [1.201, 4.896, 21.583], [5.33, 10.148, 21.879], [1.04, 8.52, 19.182], [2.692, 7.13, 19.285], [9.945, 0.56, 12.393], [2.194, 5.848, 15.722], [3.914, 8.402, 21.396], [7.809, 7.581, 12.713], [7.981, -0.047, 19.267], [5.201, 10.09, 19.825], [3.012, 3.121, 16.244], [6.444, 8.399, 21.583], [5.333, 3.147, 21.876], [9.59, 5.011, 19.164], [3.875, 8.157, 16.975], [6.446, 1.396, 21.59], [7.246, 10.377, 16.086], [10.587, 6.648, 21.865], [9.938, 7.206, 16.292], [9.219, 6.651, 23.334], [6.776, 10.146, 23.401], [7.921, 8.399, 22.968], [9.172, 4.9, 21.381], [2.194, 9.043, 15.776], [1.522, 3.148, 23.403], [9.217, 10.15, 23.344], [3.918, 1.394, 21.396], [10.604, 10.159, 19.787], [8.966, 1.674, 19.279], [6.316, 4.231, 17.024], [7.924, 1.397, 22.972], [10.584, 10.15, 21.869], [3.966, 3.143, 23.352], [4.411, 8.292, 19.128], [3.933, 1.013, 19.198], [6.446, 4.899, 21.582], [6.777, 3.151, 23.397], [1.524, 6.645, 23.397], [1.302, 7.732, 17.299], [9.217, 3.149, 23.337], [6.292, 4.825, 18.894], [3.918, 4.894, 21.396], [5.089, 2.788, 16.095], [1.2, 1.399, 21.587], [6.778, 6.65, 23.396], [5.293, 6.547, 19.831], [9.44, 5.65, 14.365], [9.486, 8.321, 17.95], [2.432, 2.424, 18.848], [4.302, 4.287, 14.318], [10.435, 5.089, 12.829], [1.614, 4.528, 13.253], [7.498, 0.778, 14.665], [9.63, 5.302, 17.136], [7.692, 6.543, 14.168], [5.983, 8.651, 16.154], [2.563, 6.22, 17.551], [9.282, 1.365, 14.817], [9.85, 2.118, 17.482], [4.06, 1.112, 12.178], [2.793, 9.792, 18.995], [9.765, 8.676, 11.65], [6.793, 4.975, 14.014], [0.189, 1.622, 13.65], [3.343, 9.69, 14.238], [8.862, 3.504, 15.938], [10.529, 6.735, 19.806], [2.395, 4.292, 14.85], [4.853, 1.454, 17.54]]}, "notes_on_the_results": {"known_limit": "Where our DFT code holds a lanthanide's 4f shell in the core, it uses pslibrary's PAW files with an added f projector. That projector was set by agreement with VASP, so a repeat in VASP isn't wholly independent. "}, "run_times": ["melt and quench of 2 cells with the learned potential PET-MAD, 64 runs (167 atoms): 2,082 to 5,155 s each on 4 vCPUs (AMD EPYC, Intel Xeon).", "r²SCAN relaxation in our DFT code, 128 runs (167 atoms): 120 to 1,335 s each on 16 vCPUs (AMD EPYC, Intel Xeon).", "HSE06 single point in our DFT code, 4 runs (167 atoms): 457 to 1,070 s each on 16 vCPUs (AMD EPYC, Intel Xeon)."]}